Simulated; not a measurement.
{"title": "Cl₂ breaking the Si–O back bond of (*O)₂SiCl₂, on α-cristobalite SiO₂(101) with 4.9 Cl per nm² (after 1 HCl)", "sort": "cleavage of a back bond", "process": "chemical etching, by neutral molecules or atoms in a vacuum, with no ions, light or solvent", "equation": "(*O)₂SiCl₂ + Cl₂(g) → (*O)SiCl₃ + *OCl", "notation": "A star marks an atom that is bound to the rest of the solid, a dot a dangling bond, and (g) one molecule or atom in the gas.", "surface": "α-cristobalite SiO₂(101) with 4.9 Cl per nm². The surface had already been through (*O)₃SiCl + HCl(g) → (*O)₂SiCl₂ + *OH. Each earlier step gave the lowest such product that a search found, whatever its barrier.", "molecules": ["Cl₂, chlorine"], "series": [{"series": "A molecule breaks one of a surface atom's bonds (the proton's relay: none; the surface: α-cristobalite SiO₂(101) with 4.9 Cl per nm²; the site: 1; the bond: to *O (a back bond); the atom's end groups: Cl₂; the atom's bonds to the solid: 2; the earlier steps: 1 × HCl)", "what_changes": "the etchant", "here": "Cl₂"}, {"series": "A molecule breaks one of a surface atom's bonds (the etchant: Cl₂; the proton's relay: none; the atom's end groups: Cl₂; the atom's bonds to the solid: 2; the earlier steps: 1 × HCl; the kind of bond: one to the solid)", "what_changes": "the surface and its site, and where an atom has unlike bonds the one that breaks", "here": "α-cristobalite SiO₂(101) with 4.9 Cl per nm²; site 1; (*O)₂SiCl₂; bond to *O (a back bond)"}, {"series": "A molecule breaks one of a surface atom's bonds (the etchant: Cl₂; the proton's relay: none; the surface: α-cristobalite SiO₂(101) with 4.9 Cl per nm²; the site: 1; the atom's end groups at first: Cl; the kind of bond: one to the solid; the earlier steps' gas: HCl)", "what_changes": "the number of earlier steps on that atom", "here": "1, (*O)₂SiCl₂, bond to *O (a back bond)"}, {"series": "A molecule breaks one of a surface atom's bonds (the etchant: X₂; the proton's relay: none; the surface: α-cristobalite SiO₂(101) with 4.9 X per nm²; the site: 1; the bond: to *O (a back bond); the atom's end groups: X₂; the atom's bonds to the solid: 2; the earlier steps: 1 × HX)", "what_changes": "the halogen X", "here": "Cl"}], "method": {"slab": "The slab was cut from the bulk crystal, with two sheets of tetrahedra. Its lowest layers are held at the bulk's places, and their cut bonds are capped with H. Its top was annealed with the learned potential PET-MAD-S 1.6, and r²SCAN+rVV10 then chose among several forms. For this record DFT relaxed all but the 40 held atoms of the slab's 106 (Si₃₂H₉O₅₆Cl₉), in a periodic cell of 12.86 by 12.86 Å at 99° (1.63 nm²) that is 25 Å high. The cell's sides and the held atoms' places were set beforehand, with our DFT code, another plane-wave PAW code.", "dft": "Plane-wave PAW DFT in VASP 6.6.1, with a cutoff of 500 eV, the Γ point alone, Gaussian smearing of 0.01 eV and a dipole correction. Each gas is one molecule in a box, at the same cutoff. The PAW datasets are VASP's Cl_h, H_GW, O_GW_new and Si, whose projectors are applied in real space on slabs. Structures were converged on r²SCAN+rVV10's own forces, to 0.03 eV/Å unless a doubt says otherwise, by our optimiser, in which a learned potential only chooses the next point. Each energy is then a single point from a fresh start, with its total moment held at a whole number. Where a closed shell on a slab had orbitals that polarise easily, or a narrow gap, a start with opposed moments was tried too, and a triplet if that won, if the gap was narrow or, in r²SCAN+rVV10, if one atom had filled and empty levels close together. A molecule with a small gap was tried at other total moments. Other methods began from r²SCAN+rVV10's moments, and on a slab kept an open shell's total. The lowest state is given, and that search can miss a lower one. The values in HSE06-D3(BJ), rev-vdW-DF2 and RPBE are such single points on r²SCAN+rVV10's structures, and not those methods' own minima or saddles. RPBE has no dispersion term, so can put a state that dispersion binds, as it does a large adsorbed molecule, far too high. Short launches in RPBE start each run, seed its spins, and print the charges of r²SCAN+rVV10's orbitals, which they then hold still. Their energies and forces, of which VASP can warn, aren't used. HSE06's exact exchange is on VASP's coarser grid (PRECFOCK = Fast), which by an estimate puts about 1% of such cases off by 0.02 to 0.05 eV, or over 10% of a small value.", "search": "Paths were searched with the potential PET-MAD (PET-MAD-S 1.6, learned from r²SCAN without spin), with D3(BJ) added. From 2 choices of reacting atoms it relaxed 112 poses with the bonds half made, tried to climb from 16 of them to saddles, and drove the bonds from 10 other starts, and found 13 paths, repeats included. 2 of the lowest paths were then tried in DFT. The record gives one that runs downhill from the gas if there is one, and otherwise the lowest, preferring those without side reactions. Each saddle has a negative curvature in DFT, and was followed down on both sides. A lower path, or another reaction altogether, may exist. Any barrier between the gas and the path's start wasn't searched for in DFT. Beside those counts, a second search from 40 new starts, with another learned potential, offered DFT one further path. The path that is given came from it. Paths that begin after some other reaction were refused. That was so for 8 of the first search's tries, so another reaction may come first. The lowest product was also sought by a second search, from new starts.", "clusters": "A value “on a cluster” is the slab's in HSE06-D3(BJ), plus the named method's less HSE06-D3(BJ)'s on H4Cl4O2Si2, which is cut from each structure around the reacting atoms, with H on its 4 cut bonds. A gas is its own cluster. Those runs are PySCF's, all-electron and scalar-relativistic (X2C), with density fitting and no counterpoise correction. The functionals are in x2c-TZVPPall with added diffuse functions, and the VV10 and rVV10 terms are evaluated on densities that were converged without them. CCSD(T) is on restricted Hartree–Fock orbitals in x2c-TZVPPall, with a frozen core, and without the empty natural orbitals that MP2 and HSE06 hardly fill. MP2 adds those orbitals and the step to x2c-QZVPPall with diffuse functions, without extrapolating. Whatever the cluster leaves out, such as most of a molecule's binding by dispersion, stays the hybrid's. As a test of the cut, the change from r²SCAN+rVV10 to HSE06-D3(BJ) in the barrier differs by 0.04 eV between cluster and slab, or 2% of that value. In six steps of deposition, ωB97M-V's values on a cluster lay a mean 0.07 eV (6%) from its values on the whole slab in our DFT code, mostly binding more, and 0.19 eV (25%) for one adsorption.", "zero_point_terms": "They are harmonic, from the vibrations of 8 atoms at and around the reacting bonds, with all the others held. DFT's are from central differences of 0.03 Å, which soften the turning of an X–H, so that a free H₂'s or HF's reads up to about 200i cm⁻¹. "}, "known_errors": ["Where 17 saddles from the same search were set against experiments, mostly for small molecules on silicon and metals, r²SCAN+rVV10's energy from the gas was off by 0.38 eV on average (70% of their mean size), and too low in 16. Against seven measured activation energies of eliminations from silanes, halodisilanes and germanes in the gas, r²SCAN+rVV10 with zero-point terms was off by 0.18 eV on average (8%), and missed our mark on the changes between like reactions (0.28 eV off, or about 100% of their mean size). On those molecules ωB97M-V (7%) and CCSD(T) (5%) met our marks. The highest step of one atom's removal didn't predict the measured activation energies of eight whole etches of Si and SiO₂, and missed our mark. Three of those, all by halogens or their atoms, had a stage for which no path to a stable product was found, and the other five were off by 0.8 eV on average (about 80%). These checks, and any counts of repeated searches, are from calculations in our DFT code, another code. The quickest 26 of 28 steps that were searched afresh in both codes had the same sort of outcome, though in one a search found only a part of the path. Their r²SCAN+rVV10 barriers and other energies differed by a mean 0.018 eV (under 2%), and by at most 0.05 eV but for two reaction energies (0.13 and 0.28 eV), whose searches probably found different products. The other 2 weren't compared.", "In a random 44 steps with a whole barrier, a harder search from another seed moved that by a mean 0.04 eV (3%), and lowered no highest saddle by over 0.05 eV, but in two it found only a barrier 0.3 or 0.5 eV (5 or 48%) higher. Of eight with a partial or stray path, it lowered one by 1.05 eV (75% of those barriers' mean). Of 11 with no barrier, it gave a saddle in one. ", "Energies are electronic ones, extrapolated to no smearing, with no zero-point, thermal or entropy terms and no spin–orbit coupling. They hold for this slab and coverage, and the slab's size wasn't varied for this case.", "A surface that earlier steps prepared may not be in its lowest form. "], "doubts": ["In this step both of the molecule's halves form new bonds. A step in which one atom is taken and the rest escapes as a radical wasn't searched, and may be easier."], "reacting_bonds": {"mechanism_searched": "The reacting Si atom gains Cl, and the O atom from which it parts gains Cl.", "site_and_mechanism": "directly", "bonds_to_form": ["Si81–Cl107", "O78–Cl108"], "bonds_to_break": ["Cl107–Cl108", "Si81–O78"]}, "outcome": "Two saddles were found on the path.", "values": [{"quantity": "barrier", "definition": "The energy of saddle 1 less that of the adsorbed complex. It's the path's largest rise from a minimum to a later saddle. The path itself starts 0.12 eV above the latter, and no barrier between those two was calculated. Each method takes its own largest such value, among the sound states that it calculated, so in CCSD(T) on a cluster it's from the adsorbed complex to saddle 2.", "eV": {"r²SCAN+rVV10": 2.65, "CCSD(T) on a cluster": 3.23, "HSE06-D3(BJ)": 2.91, "rev-vdW-DF2": 2.42, "RPBE": 2.66, "ωB97M-V on a cluster": 3.23}, "agreement": "The slab's 3 methods with dispersion span 0.49 eV, or 18% of r²SCAN+rVV10's value.", "zero_point_term_to_add_eV": {"r²SCAN+rVV10": -0.01}}, {"quantity": "saddle's energy from the gas", "definition": "The energy of saddle 1 less that of the reactants apart. It's negative where the saddle lies below the gas's level. Each method takes its own largest such value, among the sound states that it calculated, so in CCSD(T) on a cluster it's from the reactants apart to saddle 2.", "eV": {"r²SCAN+rVV10": 2.37, "CCSD(T) on a cluster": 2.96, "HSE06-D3(BJ)": 2.62, "rev-vdW-DF2": 2.15, "RPBE": 2.88, "ωB97M-V on a cluster": 2.95}, "agreement": "The slab's 3 methods with dispersion agree on the sign, and span 0.47 eV, or 20% of r²SCAN+rVV10's value. RPBE, without dispersion, has the same sign as r²SCAN+rVV10.", "zero_point_term_to_add_eV": {"r²SCAN+rVV10": 0.0}}, {"quantity": "reverse barrier", "definition": "The energy of saddle 1 less that of the path's end. It's the largest such rise on the way back from the path's end. Each method takes its own largest such value, among the sound states that it calculated, so in CCSD(T) on a cluster it's from the path's end to saddle 2.", "eV": {"r²SCAN+rVV10": 1.15, "CCSD(T) on a cluster": 1.59, "HSE06-D3(BJ)": 1.32, "rev-vdW-DF2": 0.96, "RPBE": 0.88, "ωB97M-V on a cluster": 1.64}, "agreement": "The slab's 3 methods with dispersion span 0.36 eV, or 31% of r²SCAN+rVV10's value.", "zero_point_term_to_add_eV": {"r²SCAN+rVV10": -0.02}}, {"quantity": "largest rise", "definition": "Each method's own largest rise from one state to a later one, between the reactants and the products, among the states that it calculated. In r²SCAN+rVV10 it's from the adsorbed complex to saddle 1.", "eV": {"r²SCAN+rVV10": 2.65, "CCSD(T) on a cluster": 3.23, "HSE06-D3(BJ)": 2.91, "rev-vdW-DF2": 2.42, "RPBE": 2.88, "ωB97M-V on a cluster": 3.23}, "agreement": "The slab's 3 methods with dispersion span 0.49 eV, or 18% of r²SCAN+rVV10's value.", "zero_point_term_to_add_eV": {"r²SCAN+rVV10": -0.01}}, {"quantity": "adsorption energy", "definition": "The energy of the adsorbed complex less that of the reactants apart. It's negative where the gas binds, before it reacts. Only places near the reacting sites were searched.", "eV": {"r²SCAN+rVV10": -0.28, "CCSD(T) on a cluster": -0.27, "HSE06-D3(BJ)": -0.29, "rev-vdW-DF2": -0.27, "RPBE": 0.22, "ωB97M-V on a cluster": -0.29}, "agreement": "The slab's 3 methods with dispersion agree on the sign, and span 0.02 eV, or 7% of r²SCAN+rVV10's value. RPBE, without dispersion, has the opposite sign to r²SCAN+rVV10.", "zero_point_term_to_add_eV": {"r²SCAN+rVV10": 0.02}}, {"quantity": "reaction energy", "definition": "The energy of the path's end less that of the reactants apart. It's negative where the step releases energy. The product is the minimum in which this path ends, and may not be the lowest.", "eV": {"r²SCAN+rVV10": 1.22, "CCSD(T) on a cluster": 1.37, "HSE06-D3(BJ)": 1.29, "rev-vdW-DF2": 1.19, "RPBE": 2.0, "ωB97M-V on a cluster": 1.3}, "agreement": "The slab's 3 methods with dispersion agree on the sign, and span 0.10 eV, or 8% of r²SCAN+rVV10's value. RPBE, without dispersion, has the same sign as r²SCAN+rVV10.", "zero_point_term_to_add_eV": {"r²SCAN+rVV10": 0.02}}], "rate_constants": {"about": "log₁₀ of rates in s⁻¹ over one saddle at one site, by harmonic transition-state theory. Each takes its method's energies, and r²SCAN+rVV10's quantum vibrations of the atoms that the zero-point terms cover, with those under 50 cm⁻¹ raised to that. The spread is that of the methods with dispersion. It isn't the whole error, since tunnelling, other paths, anharmonic motion and the other atoms' entropy are left out. None is given where a barrier is too low for the theory, or from a molecule that the method binds by under 3kT. They haven't been checked against measurements, and aren't rates of growth or etching.", "tables": [{"of": "From the gas over saddle 1. It's for a free site and an ideal gas at 1 Torr, and holds while adsorbed molecules mostly desorb again. None is given where they would mostly fill the site.", "rates": [{"celsius": 25, "log10_per_second": {"r²SCAN+rVV10": -38.8, "CCSD(T) on a cluster": -48.3, "HSE06-D3(BJ)": -42.9, "rev-vdW-DF2": -35.0, "RPBE": -47.4, "ωB97M-V on a cluster": -48.5}, "spread_in_decades": 13.5}, {"celsius": 250, "log10_per_second": {"r²SCAN+rVV10": -21.3, "CCSD(T) on a cluster": -26.8, "HSE06-D3(BJ)": -23.7, "rev-vdW-DF2": -19.2, "RPBE": -26.2, "ωB97M-V on a cluster": -26.8}, "spread_in_decades": 7.6}, {"celsius": 600, "log10_per_second": {"r²SCAN+rVV10": -11.9, "CCSD(T) on a cluster": -15.1, "HSE06-D3(BJ)": -13.3, "rev-vdW-DF2": -10.6, "RPBE": -14.8, "ωB97M-V on a cluster": -15.2}, "spread_in_decades": 4.6}]}, {"of": "From the adsorbed complex over saddle 1. The molecule can desorb instead, so this doesn't rank gases by how readily they react.", "rates": [{"celsius": 25, "log10_per_second": {"r²SCAN+rVV10": -33.3, "CCSD(T) on a cluster": -42.6, "HSE06-D3(BJ)": -37.5, "rev-vdW-DF2": -29.3, "RPBE": null, "ωB97M-V on a cluster": -43.1}, "spread_in_decades": 13.8}, {"celsius": 250, "log10_per_second": {"r²SCAN+rVV10": -14.1, "CCSD(T) on a cluster": -19.4, "HSE06-D3(BJ)": -16.5, "rev-vdW-DF2": -11.9, "RPBE": null, "ωB97M-V on a cluster": -19.7}, "spread_in_decades": 7.8}, {"celsius": 600, "log10_per_second": {"r²SCAN+rVV10": -3.9, "CCSD(T) on a cluster": -7.1, "HSE06-D3(BJ)": -5.4, "rev-vdW-DF2": -2.6, "RPBE": null, "ωB97M-V on a cluster": -7.3}, "spread_in_decades": 4.7}]}, {"of": "Backwards from the path's end over saddle 1.", "rates": [{"celsius": 25, "log10_per_second": {"r²SCAN+rVV10": -7.0, "CCSD(T) on a cluster": -13.9, "HSE06-D3(BJ)": -9.8, "rev-vdW-DF2": -3.7, "RPBE": -2.3, "ωB97M-V on a cluster": -15.3}, "spread_in_decades": 11.6}, {"celsius": 250, "log10_per_second": {"r²SCAN+rVV10": 1.4, "CCSD(T) on a cluster": -2.6, "HSE06-D3(BJ)": -0.3, "rev-vdW-DF2": 3.2, "RPBE": 4.0, "ωB97M-V on a cluster": -3.4}, "spread_in_decades": 6.6}, {"celsius": 600, "log10_per_second": {"r²SCAN+rVV10": 5.8, "CCSD(T) on a cluster": 3.4, "HSE06-D3(BJ)": 4.8, "rev-vdW-DF2": 6.9, "RPBE": 7.4, "ωB97M-V on a cluster": 3.0}, "spread_in_decades": 3.9}]}]}, "notes": ["A separate search over sites and conformers found no product of this equation alone that lies more than 0.05 eV below this path's."], "states": {"about": "All of these are r²SCAN+rVV10's, unless a key names another method. An atom's number is its place in the cell, and a bonded neighbour is any atom within about 1.3 times the sum of the covalent radii, which at a saddle can be a mere contact. Energies count from the surface before the step, with any arriving gas far away. An imaginary wavenumber is from DFT's curvature along a direction that the optimiser's model gave, so its size is roughly a lower limit. A slab's gap and edges are those of the whole thin slab at its k-points, surface states and underside included, so they aren't the material's own. Where a molecule has no bound empty level, its LUMO is a state of its box. The dipole is the whole cell's, and is positive where its positive end is on top. Bader's charges are from VASP's smooth valence density, in basins that critic2 found, and in tests lay up to 0.23 e from those of our DFT code (about 6% of Si's, and 10% of H's). ", "in_order": [{"state": "the surface before the step", "is": "a minimum", "lengths_Å": {"Si81–O78": 1.61}, "bonded_neighbours_Å": {"O78": "Si81 1.61, Si54 1.61", "Si81": "O78 1.61, O85 1.61, Cl105 2.02, Cl101 2.02"}, "bader_charges_e": {"O78": -1.63, "Si81": 3.11}, "gap_eV": {"r²SCAN+rVV10": 6.44, "HSE06-D3(BJ)": 7.38}, "band_edges_from_the_vacuum_eV": {"r²SCAN+rVV10": {"highest_filled": -8.29, "lowest_empty": -1.85}, "HSE06-D3(BJ)": {"highest_filled": -8.96, "lowest_empty": -1.57}}, "dipole_e_Å": -0.71, "angles_deg": {"Si81–O78–Si54": 165}}, {"state": "the arriving gas", "is": "a molecule of Cl₂", "lengths_Å": {"Cl107–Cl108": 1.99}, "bonded_neighbours_Å": {"Cl107": "Cl108 1.99", "Cl108": "Cl107 1.99"}, "bader_charges_e": {"Cl107": 0.0, "Cl108": 0.0}, "homo_lumo_gap_eV": {"r²SCAN+rVV10": 3.5, "HSE06-D3(BJ)": 4.8}}, {"state": "the adsorbed complex", "is": "a minimum off the path, the lowest that was found with the gas whole, which may lie at another site", "energy_eV": -0.28, "lengths_Å": {"Cl107–Cl108": 2.0, "Cl108–Cl103": 3.12, "Cl108–Si83": 3.69}, "bonded_neighbours_Å": {"Si83": "O87 1.61, O77 1.62, O59 1.62, Cl103 2.02", "Cl103": "Si83 2.02", "Cl107": "Cl108 2.00", "Cl108": "Cl107 2.00"}, "bader_charges_e": {"Si83": 3.18, "Cl103": -0.73, "Cl107": -0.02, "Cl108": -0.01, "sum over the atoms from the gas": -0.03}, "gap_eV": {"r²SCAN+rVV10": 3.5, "HSE06-D3(BJ)": 4.81}, "dipole_e_Å": -0.74}, {"state": "the path's start", "is": "a minimum", "energy_eV": -0.16, "lengths_Å": {"Si81–Cl107": 5.31, "O78–Cl108": 5.01, "Cl107–Cl108": 1.99, "Si81–O78": 1.61}}, {"state": "saddle 1", "is": "a saddle", "energy_eV": 2.37, "lengths_Å": {"Si81–Cl107": 3.45, "O78–Cl108": 2.15, "Cl107–Cl108": 2.12, "Si81–O78": 2.4}, "angles_deg": {"Cl108–Cl107–Si81": 38, "O78–Si81–Cl107": 92, "Cl107–Cl108–O78": 173, "Si81–O78–Cl108": 57}, "bonded_neighbours_Å": {"O78": "Si54 1.62", "Si81": "O85 1.59, Cl101 2.00, Cl105 2.02, Cl108 2.19", "Cl107": "Cl108 2.12", "Cl108": "Cl107 2.12, Si81 2.19"}, "bader_charges_e": {"O78": -1.34, "Si81": 2.99, "Cl107": -0.12, "Cl108": -0.09, "sum over the atoms from the gas": -0.21}, "gap_eV": {"r²SCAN+rVV10": 3.28, "HSE06-D3(BJ)": 4.46}, "dipole_e_Å": -0.42}, {"state": "intermediate 1", "is": "a minimum", "energy_eV": 2.21, "lengths_Å": {"Si81–Cl107": 3.09, "O78–Cl108": 2.01, "Cl107–Cl108": 2.21, "Si81–O78": 3.0}, "other_bonds_since_the_reactants": "Si81–Cl108 formed"}, {"state": "saddle 2", "is": "a saddle", "energy_eV": 2.34, "lengths_Å": {"Si81–Cl107": 2.49, "O78–Cl108": 1.82, "Cl107–Cl108": 2.34, "Si81–O78": 3.19}, "angles_deg": {"Cl108–Cl107–Si81": 54, "O78–Si81–Cl107": 93, "Cl107–Cl108–O78": 171, "Si81–O78–Cl108": 42}, "bonded_neighbours_Å": {"O78": "Si54 1.64, Cl108 1.82", "Si81": "O85 1.63, Cl105 2.00, Cl101 2.01, Cl108 2.21, Cl107 2.49", "Cl107": "Cl108 2.34, Si81 2.49", "Cl108": "O78 1.82, Si81 2.21, Cl107 2.34"}, "bader_charges_e": {"O78": -1.14, "Si81": 2.95, "Cl107": -0.41, "Cl108": 0.01, "sum over the atoms from the gas": -0.4}, "gap_eV": {"r²SCAN+rVV10": 3.78, "HSE06-D3(BJ)": 4.91}, "dipole_e_Å": -0.6}, {"state": "the path's end", "is": "a minimum", "energy_eV": 1.22, "lengths_Å": {"Si81–Cl107": 2.01, "O78–Cl108": 1.69, "Cl107–Cl108": 3.31, "Si81–O78": 3.88}, "bonded_neighbours_Å": {"O78": "Si54 1.67, Cl108 1.69", "Si81": "O85 1.63, Cl107 2.01, Cl105 2.02, Cl101 2.02", "Cl107": "Si81 2.01", "Cl108": "O78 1.69"}, "bader_charges_e": {"O78": -1.04, "Si81": 3.0, "Cl107": -0.72, "Cl108": 0.22, "sum over the atoms from the gas": -0.51}, "gap_eV": {"r²SCAN+rVV10": 3.89, "HSE06-D3(BJ)": 5.34}, "dipole_e_Å": -0.53}]}, "structures": {"about": "Positions in Å of the reacting groups and the atoms that hold them, with the vacuum along +z. The minima and saddles are r²SCAN+rVV10's. The slab is periodic in its plane, so two bonded atoms may be printed a cell apart.", "the path's start": "Si54 4.75 0.50 11.38; O78 5.96 0.71 12.42; Si81 7.09 0.51 13.55; O85 8.56 0.68 12.90; Cl101 6.85 1.97 14.94; Cl105 6.96 -1.26 14.50; Cl107 4.89 -2.07 17.64; Cl108 4.78 -0.13 17.21", "saddle 1": "Si54 4.83 0.36 11.41; O78 6.11 0.42 12.40; Si81 7.77 0.44 14.14; O85 8.68 0.46 12.84; Cl101 7.12 2.19 14.84; Cl105 8.90 -0.48 15.53; Cl107 5.95 -1.78 16.04; Cl108 5.95 -0.78 14.17", "saddle 2": "Si54 4.77 0.43 11.34; O78 6.18 0.66 12.15; Si81 8.30 0.35 14.51; O85 8.77 0.51 12.95; Cl101 9.10 1.93 15.47; Cl105 8.96 -1.45 15.08; Cl107 6.52 0.24 16.25; Cl108 6.16 0.47 13.95", "the path's end": "Si54 4.76 0.45 11.36; O78 6.21 0.72 12.14; Si81 9.17 -0.11 14.50; O85 8.97 0.30 12.93; Cl101 8.92 1.53 15.66; Cl105 11.02 -0.84 14.86; Cl107 7.88 -1.56 15.03; Cl108 6.01 0.88 13.81"}, "run_times": ["search for the lowest product with the learned potential PET-MAD and D3(BJ), 3 runs (106 to 108 atoms): 230 to 400 s each on 16 vCPUs (AMD EPYC).", "relaxations with the learned potential PET-MAD and D3(BJ) (106 atoms): 408 s on 8 vCPUs (AMD EPYC).", "search for the step's paths with the learned potential PET-MAD and D3(BJ) (108 atoms): 3,442 s on 16 vCPUs (AMD EPYC).", "starts for a second search with the learned potential PET-MAD and D3(BJ) (108 atoms): 466 s on 8 vCPUs (AMD EPYC).", "searches for saddles and their ends with a learned potential, and not DFT (108 atoms): 83 s on one shared H100.", "single points on a second search's paths with the learned potential PET-MAD and D3(BJ) (108 atoms): 48 s on 4 vCPUs (AMD EPYC).", "first guesses at the step's saddles with the learned potential PET-MAD and D3(BJ) (108 atoms): 635 s on 16 vCPUs (AMD EPYC).", "relaxations with a learned potential, and not DFT (108 atoms): 38 s on one shared H100.", "checks of the proposed structures with the learned potential PET-MAD and D3(BJ) (108 atoms): 16 s on 8 vCPUs (AMD EPYC).", "single points of a molecule or a capped cluster in HSE06-D3(BJ), ωB97M-V, r²SCAN+rVV10, in a triple-zeta basis, in PySCF, 6 runs (2 to 12 atoms): 11 to 148 s each on 8 vCPUs (AMD EPYC, Intel Xeon).", "CCSD(T) of a molecule or a capped cluster in a triple-zeta basis, with MP2 in a quadruple-zeta one, in PySCF, 2 runs (2 to 10 atoms): 8 to 133 s each on 8 vCPUs (Intel Xeon).", "CCSD(T) of a molecule or a capped cluster in a triple-zeta basis, with MP2 in a quadruple-zeta one, in PySCF, 4 runs (12 atoms): 310 to 490 s each on 16 vCPUs (Intel Xeon)."]}